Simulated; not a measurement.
{"formula": "BaCu2SnS4", "space_group": "P3_121", "property": "band gap under pressure", "method": {"name": "r²SCAN, from cells of slightly less and more volume with the shape and atoms relaxed, at 0 K", "program": "dft", "known_error": "In our tests of r²SCAN on nine mostly stiff crystals without moments, the gap's dE/d ln V was on average 1.0 eV from the measured one and its dE/dP 7 meV per GPa, though a soft crystal's error per GPa can be many times that."}, "notes": ["The slopes leave out spin–orbit coupling, which can change them.", "The remaining notes are on the crystal's structure and ground state.", "r²SCAN puts Cu's and Ag's filled d levels too high, so such a compound's gap is typically 0.6 to 1.1 eV too narrow, and can close."], "structure": {"cell": {"a": 6.389, "c": 15.718}, "sites": [["Ba", "3a", 0.4261, 0, "1/3"], ["Cu", "6c", 0.0635, 0.4321, 0.4214], ["Sn", "3b", 0.2945, 0, "5/6"], ["S", "6c", 0.0601, 0.5582, 0.0469], ["S", "6c", 0.1124, 0.7653, 0.502]], "relaxed_in": "r²SCAN", "starting_structure": "a calculated one from the Materials Project"}, "values": {"gap_slope_with_pressure_meV_per_GPa": 45.8, "gap_slope_with_log_volume_eV": -2.7, "least_direct_gap_slope_with_log_volume_eV": -2.65, "hydrostatic_bulk_modulus_GPa": 59.0}, "ground_state": {"method": "r²SCAN", "program": "dft", "energy_above_hull_meV_per_atom": 0, "band_gap_eV": 0.76, "band_gap_with_spin_orbit_eV": 0.74, "magnetic_order": "none"}, "notes_on_the_results": {"notes": ["With 2% less and more volume (steps of 0.02 in ln V), and the shape and atoms relaxed, the pressure changes by +1.24 and −1.12 GPa, which is a bulk modulus of 59.0 GPa. Each 1% of volume changes a by 0.34% and c by 0.31%.", "The r²SCAN gap changes by +56 meV when squeezed and by −52 meV when stretched, so dE/d ln V is −2.70 eV and dE/dP is 45.8 meV per GPa.", "The least direct gap changes by +55 meV when squeezed and by −51 meV when stretched, so its dE/d ln V is −2.65 eV and its dE/dP is 44.9 meV per GPa."]}, "run_times": {"this_property": ["r²SCAN relaxation in a fixed cell, 5 runs (24 atoms, 72 k-points): from 21 s (1 step) to 43 s (3 steps) on 16 vCPUs, summing to 2.7 min.", "r²SCAN single point with band energies, 3 runs (24 atoms, 50 k-points, bands at 21 k-points): 20 to 22 s each on 16 vCPUs (AMD EPYC), summing to 63 s.", "Together these used 60 vCPU-minutes."]}}